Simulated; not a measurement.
{"formula": "K4AgAuP2", "space_group": "C2/m", "property": "spin–orbit splittings at the band edges", "method": {"name": "r²SCAN with spin–orbit coupling", "program": "dft", "known_error": "In our tests on 11 semiconductors with no atom heavier than tellurium, r²SCAN's split-off energies were typically 5% under the measured ones (in Carrier and Wei, arXiv:cond-mat/0403409), while its gaps are usually too narrow, and its spin splittings have had only one test against measurement (Sakano et al., arXiv:1205.3005)."}, "notes": ["The bands, and so the gap, were made self-consistent with spin–orbit coupling, with no atom moved.", "The crystal has an inversion, which with time reversal keeps every level twofold, so no band's spins are split.", "Coordinates of k are in the reciprocal axes of the conventional cell.", "The remaining notes are on the crystal's structure and ground state.", "The gap in r²SCAN+rVV10 is typically 20 to 30% too narrow, by our tests."], "structure": {"cell": {"a": 7.563, "b": 9.7, "c": 5.938, "beta": 90.58}, "sites": [["K", "8j", 0.1422, 0.3289, 0.7467], ["Ag", "2a", 0, 0, 0], ["Au", "2c", 0, 0, 0.5], ["P", "4i", 0.2536, 0, 0.7484]], "relaxed_in": "r²SCAN+rVV10", "starting_structure": "a calculated one from the Open Quantum Materials Database"}, "values": {"r²SCAN_gap_without_the_coupling_eV": 1.29, "r²SCAN_gap_with_the_coupling_eV": 1.24, "valence_top_at": "zone-boundary point k = (0, 1, 0)", "conduction_bottom_at": "Γ", "valence_spin_splitting_meV": 0, "valence_spin_splitting_coefficient_α_eV_Å": 0, "conduction_spin_splitting_meV": 0, "conduction_spin_splitting_coefficient_α_eV_Å": 0}, "ground_state": {"method": "r²SCAN+rVV10", "program": "dft", "energy_above_hull_meV_per_atom": 0, "magnetic_order": "none"}, "notes_on_the_results": {"notes": ["Without the coupling, neither edge is a threefold level that lies clear of the other bands, so no split-off energy is given."]}, "run_times": {"this_property": ["r²SCAN single point, 2 runs (8 atoms): 11 s (48 k-points) and 17 s (180 k-points) on 4 vCPUs (Intel Xeon).", "r²SCAN single point with band energies, 2 runs (8 atoms, 48 k-points): 15 s (bands at 10 k-points) and 18 s (bands at 100 k-points) on 4 vCPUs (Intel Xeon).", "r²SCAN+SOC single point with band energies (8 atoms, 48 k-points, with a search for the band edges over many further k-points): 9 s on 16 vCPUs (Intel Xeon).", "Together these used 6.5 vCPU-minutes."]}}